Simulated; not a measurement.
{"material": "amorphous SiO₂/largely crystalline HfO₂ with an oxide layer of 75% Sn and 25% Ce", "family": "dipole layers between amorphous silica and largely crystalline hafnia", "design": {"dopant": "Sn", "codopant": "Ce", "share": 25}, "added_cations_1e14_per_cm2": {"Ce": 1.81, "Sn": 5.44}, "method": "Learned potentials made this structure. NEP89 quenched the two films, and PET-MAD relaxed them, and then, with every mass set to 25 u, melted the middle of the stack at 5000 K, held it at 3200 K for 4.5 ps, cooled it to 1400 K in 9 ps and then to 100 K, and relaxed it. r²SCAN at 500 eV (PAW, Γ point, dipole correction) then relaxed it for up to 12 steps, towards 0.12 eV/Å. Atoms tagged 0 stayed where the potentials put them, and those tagged 2 moved as one body. The undoped stacks' and crystalline oxides' values were calculated beforehand in the DFT code, with the same PAW files. A threshold shift is the vacuum step of a blank, which is the same stack with a layer of HfO₂, less this stack's.", "check_against_measurements": "This method missed its check: for six elements, differences between mean shifts were 0.32 V off, where 0.25 was allowed and predicting no change gives 0.44. That supports a large change's direction, and not its size. The other quantities are unchecked. No measured shift was compared for Ce. No measured shift was compared for Sn.", "limits": "There is no silicon channel, gate metal or fixed charge, and the layer was put at the interface by hand. The potentials have no explicit long-range electrostatics. PET-MAD's energies favour large dipoles more than r²SCAN's do, so it probably exaggerates differences between layers. The slab's free faces can set its gap. The melt's height is fixed by an assumed volume for each oxide, which the added thickness mostly repeats.", "note": "This is one small glass. Its step scatters from glass to glass by 0.6 to 1.2 V, depending on the layer, so only the mean of many is a prediction. A state's shares are as the DFT code divides it among the atoms, and another division would give other shares.", "zero_of_the_shifts": "The blank only adds HfO₂ to HfO₂, which should shift nothing, yet its vacuum step lies 0.26 ± 0.05 V from that of the stack with no layer, for an unknown cause. So the zero of these shifts is unsure by about that much, and those from the blank were mostly more negative than the measured ones. This layer's mean shift is negative from the blank and positive from the stack with no layer, so the calculation doesn't show which way it moves a threshold.", "threshold_shift_of_all_cells_V": {"mean": -0.17, "standard_error": 0.061, "cells": 120, "mean_from_the_stack_with_no_layer": 0.108}, "r2SCAN": {"vacuum_step_hafnia_less_silica_eV": -1.365, "slab_gap_eV": 1.708, "highest_filled_state_shares": {"O": 0.96, "Si": 0.0, "Hf": 0.04, "Sn": 0.0, "Ce": 0.0}, "lowest_empty_state_shares": {"O": 0.03, "Si": 0.0, "Hf": 0.0, "Sn": 0.0, "Ce": 0.97}, "threshold_shift_V": -0.496, "largest_force_left_eV_per_angstrom": 0.12, "dopants": {"Ce": {"effective_coordination_number": 3.87, "oxygen_bond_angstrom": 2.157, "share_of_its_oxygens_on_Si": 0.6, "share_of_its_oxygens_on_Hf": 0.1}, "Sn": {"effective_coordination_number": 5.04, "oxygen_bond_angstrom": 2.026, "share_of_its_oxygens_on_Si": 0.31, "share_of_its_oxygens_on_Hf": 0.62}}, "Si_O_Si_bridges": 40, "oxygens_on_one_Si": 17, "O_O_bonds": 0}, "structure_from_the_learned_potentials": {"cell_angstrom": [10.5, 10.5, 29.0], "elements": "O O O O Si O Si O O O O O Si O O Si Si Si O Si Si O O O Si O Si O O Si O O O Si O O O O O Si Si O O Si O O O O O Si Si O O O O O O Si Si O Si O O O Si Si O O Si O O Si O Hf Hf O O O O O O O O O O O O Hf O O Hf Hf O O O Hf Hf O O Hf O Hf Hf O Hf Hf Hf Hf O O Hf O Hf O O O O O O O O O O Hf O O O O Hf Hf Hf Hf O O O O Hf O Hf O O Hf O O Sn Ce Sn O O Sn O Sn O O O Ce Sn O O O Sn O O O O O O O", "tags": "010011110010000101000110111100010010000011101100100010111111000110101101212112222211122112221222111211121121112222121111211121222112122222212111111111111111111111111111", "positions_angstrom": [[7.958, 3.794, 7.524], [6.139, 8.47, 9.931], [5.118, 6.359, 5.224], [9.864, 5.05, 5.973], [2.891, 9.757, 9.405], [0.779, 2.801, 9.664], [3.19, 4.25, 11.025], [9.354, 9.42, 12.071], [9.252, 0.925, 7.676], [0.346, 1.408, 5.542], [2.921, 2.878, 11.84], [6.62, 9.999, 7.538], [1.799, 3.466, 8.486], [5.679, 4.941, 7.313], [5.818, 0.955, 5.365], [9.739, 1.759, 14.149], [1.825, 1.175, 6.22], [6.285, 8.522, 11.542], [1.164, 7.209, 6.431], [4.845, 2.131, 5.916], [5.746, 4.946, 5.68], [6.397, 3.511, 9.588], [6.037, 2.642, 12.142], [1.703, 10.051, 6.226], [1.144, 1.301, 10.15], [4.91, 8.324, 12.406], [8.164, 6.165, 11.531], [6.138, 4.076, 15.117], [5.318, 7.782, 7.554], [0.31, 5.913, 7.005], [3.46, 8.271, 5.879], [2.392, 4.481, 16.837], [8.858, 8.914, 8.704], [5.643, 9.071, 8.487], [2.627, 9.06, 10.834], [2.117, 8.838, 8.304], [7.311, 4.863, 5.215], [4.976, 3.59, 5.164], [1.847, 2.175, 7.508], [2.095, 8.552, 6.706], [9.473, 7.504, 9.29], [8.288, 6.656, 10.016], [8.376, 0.651, 10.245], [9.296, 1.217, 6.046], [5.272, 7.577, 20.199], [3.038, 3.976, 9.397], [4.357, 10.012, 8.805], [9.771, 6.56, 8.03], [7.309, 4.813, 11.681], [6.4, 3.652, 7.997], [5.002, 7.804, 5.954], [8.697, 2.614, 5.47], [5.531, 5.019, 17.312], [8.28, 0.032, 5.496], [0.214, 0.052, 9.55], [7.739, 2.977, 17.137], [4.739, 4.748, 11.204], [9.186, 10.489, 8.981], [8.318, 0.116, 11.806], [9.511, 5.408, 17.166], [6.719, 10.214, 5.901], [3.318, 1.574, 5.642], [5.481, 2.404, 7.426], [2.344, 5.47, 11.687], [9.018, 1.943, 17.2], [8.514, 4.124, 6.028], [2.556, 0.84, 9.548], [6.064, 8.851, 5.276], [6.099, 3.886, 11.123], [7.305, 7.399, 12.248], [1.253, 4.799, 7.737], [4.947, 9.262, 13.81], [6.124, 2.469, 22.012], [7.487, 5.115, 16.53], [7.588, 2.467, 23.405], [8.59, 3.211, 14.276], [10.113, 4.226, 20.195], [0.87, 5.97, 22.016], [0.871, 9.474, 22.012], [0.873, 2.473, 22.022], [8.846, 9.483, 21.815], [3.634, 7.723, 23.771], [0.837, 5.695, 14.635], [0.238, 9.391, 18.461], [0.199, 7.749, 10.279], [6.441, 4.215, 23.834], [3.598, 9.484, 21.816], [0.663, 2.526, 19.672], [3.691, 2.644, 14.85], [3.633, 4.221, 23.782], [5.01, 7.718, 22.306], [7.593, 5.966, 23.404], [7.02, 7.086, 16.422], [1.196, 7.722, 23.824], [8.849, 2.47, 21.823], [5.004, 0.72, 22.304], [7.811, 7.774, 14.832], [8.347, 5.796, 14.68], [0.378, 0.516, 14.049], [10.255, 0.723, 22.307], [5.044, 0.822, 20.107], [6.261, 1.234, 17.235], [5.241, 9.44, 19.414], [6.446, 7.718, 23.83], [2.351, 5.995, 19.979], [3.379, 9.038, 16.646], [7.593, 9.471, 23.401], [3.88, 2.509, 19.602], [10.298, 0.661, 20.243], [2.268, 3.806, 19.755], [2.343, 5.97, 23.401], [6.12, 9.469, 22.016], [2.341, 2.471, 23.41], [8.88, 4.222, 23.778], [3.643, 6.348, 18.612], [1.189, 0.72, 23.834], [2.277, 1.199, 19.565], [3.806, 5.545, 14.644], [3.257, 9.182, 18.677], [4.226, 0.159, 13.514], [8.88, 0.719, 23.78], [4.976, 4.196, 20.166], [4.709, 2.445, 17.725], [6.708, 2.565, 14.0], [6.438, 0.72, 23.83], [1.762, 7.753, 16.241], [3.631, 0.723, 23.778], [1.192, 4.224, 23.836], [10.258, 7.723, 22.303], [1.644, 9.629, 19.777], [9.013, 9.618, 19.515], [10.257, 4.219, 22.31], [9.43, 8.629, 15.459], [8.848, 5.972, 21.819], [8.885, 7.724, 23.772], [3.6, 5.968, 21.818], [2.342, 9.474, 23.4], [3.598, 2.475, 21.824], [5.005, 4.216, 22.31], [7.478, 5.61, 18.788], [6.122, 5.966, 22.019], [1.046, 5.852, 16.68], [8.245, 0.722, 18.003], [0.83, 6.139, 18.701], [0.749, 9.198, 11.528], [2.802, 6.657, 13.412], [9.387, 5.89, 19.295], [2.221, 10.374, 15.897], [1.078, 0.815, 11.696], [4.212, 4.124, 16.074], [9.403, 1.402, 15.73], [9.852, 4.737, 13.779], [0.367, 2.934, 13.687], [7.142, 9.237, 19.151], [6.819, 10.008, 11.904], [2.571, 1.611, 13.513], [0.688, 9.323, 15.098], [6.344, 1.202, 15.351], [8.514, 1.222, 13.018], [9.595, 5.872, 12.199], [5.516, 5.844, 19.144], [10.346, 2.482, 17.914], [5.212, 9.986, 17.375], [4.05, 8.37, 14.854], [9.499, 7.726, 20.108], [6.451, 9.14, 14.372], [1.846, 7.808, 20.518], [1.34, 8.481, 13.344]]}, "structure_after_r2SCAN": {"cell_angstrom": [10.5, 10.5, 29.0], "elements": "O O O O Si O Si O O O O O Si O O Si Si Si O Si Si O O O Si O Si O O Si O O O Si O O O O O Si Si O O Si O O O O O Si Si O O O O O O Si Si O Si O O O Si Si O O Si O O Si O Hf Hf O O O O O O O O O O O O Hf O O Hf Hf O O O Hf Hf O O Hf O Hf Hf O Hf Hf Hf Hf O O Hf O Hf O O O O O O O O O O Hf O O O O Hf Hf Hf Hf O O O O Hf O Hf O O Hf O O Sn Ce Sn O O Sn O Sn O O O Ce Sn O O O Sn O O O O O O O", "tags": "010011110010000101000110111100010010000011101100100010111111000110101101212112222211122112221222111211121121112222121111211121222112122222212111111111111111111111111111", "positions_angstrom": [[7.958, 3.794, 7.524], [6.123, 8.458, 9.918], [5.118, 6.359, 5.224], [9.864, 5.05, 5.973], [2.885, 9.76, 9.409], [0.762, 2.814, 9.646], [3.124, 4.315, 10.996], [9.249, 9.485, 12.004], [9.252, 0.925, 7.676], [0.346, 1.408, 5.542], [2.796, 2.984, 11.844], [6.62, 9.999, 7.538], [1.799, 3.466, 8.486], [5.679, 4.941, 7.313], [5.818, 0.955, 5.365], [9.53, 1.859, 14.089], [1.825, 1.175, 6.22], [6.193, 8.59, 11.523], [1.164, 7.209, 6.431], [4.845, 2.131, 5.916], [5.746, 4.946, 5.68], [6.373, 3.543, 9.587], [5.903, 2.7, 12.103], [1.703, 10.051, 6.226], [1.129, 1.324, 10.14], [4.794, 8.401, 12.338], [8.062, 6.228, 11.505], [5.921, 4.254, 15.04], [5.318, 7.782, 7.554], [0.31, 5.913, 7.005], [3.46, 8.271, 5.879], [2.152, 4.611, 16.765], [8.858, 8.914, 8.704], [5.643, 9.071, 8.487], [2.554, 9.079, 10.834], [2.117, 8.838, 8.304], [7.311, 4.863, 5.215], [4.976, 3.59, 5.164], [1.847, 2.175, 7.508], [2.095, 8.552, 6.706], [9.442, 7.496, 9.287], [8.216, 6.688, 9.986], [8.312, 0.692, 10.183], [9.296, 1.217, 6.046], [4.946, 7.78, 20.096], [3.042, 3.972, 9.379], [4.357, 10.012, 8.805], [9.771, 6.56, 8.03], [7.2, 4.887, 11.68], [6.4, 3.652, 7.997], [5.002, 7.804, 5.954], [8.697, 2.614, 5.47], [5.267, 5.22, 17.215], [8.28, 0.032, 5.496], [0.184, 0.067, 9.559], [7.483, 3.143, 17.043], [4.664, 4.823, 11.172], [9.156, 10.493, 8.971], [8.211, 0.182, 11.747], [9.256, 5.576, 17.088], [6.719, 10.214, 5.901], [3.318, 1.574, 5.642], [5.481, 2.404, 7.426], [2.251, 5.551, 11.585], [8.761, 2.117, 17.104], [8.514, 4.124, 6.028], [2.541, 0.846, 9.557], [6.064, 8.851, 5.276], [6.014, 3.946, 11.099], [7.213, 7.471, 12.244], [1.253, 4.799, 7.737], [4.763, 9.346, 13.733], [5.769, 2.692, 21.91], [7.24, 5.279, 16.447], [7.233, 2.69, 23.303], [8.364, 3.298, 14.197], [9.768, 4.429, 20.09], [0.515, 6.192, 21.913], [0.516, 9.697, 21.91], [0.518, 2.696, 21.92], [8.491, 9.706, 21.712], [3.28, 7.946, 23.669], [0.637, 5.809, 14.57], [-0.066, 9.602, 18.351], [0.146, 7.744, 10.301], [6.086, 4.438, 23.732], [3.243, 9.707, 21.714], [0.35, 2.747, 19.586], [3.607, 2.755, 14.778], [3.278, 4.444, 23.68], [4.656, 7.941, 22.204], [7.238, 6.189, 23.302], [6.798, 7.246, 16.294], [0.841, 7.945, 23.722], [8.494, 2.693, 21.721], [4.65, 0.943, 22.202], [7.626, 7.889, 14.708], [8.154, 5.899, 14.605], [0.189, 0.628, 14.024], [9.9, 0.945, 22.205], [4.71, 1.048, 20.02], [5.999, 1.377, 17.205], [4.909, 9.656, 19.358], [6.091, 7.94, 23.728], [2.1, 6.232, 19.85], [3.182, 9.125, 16.572], [7.238, 9.694, 23.299], [3.551, 2.724, 19.496], [9.972, 0.881, 20.138], [1.948, 4.037, 19.662], [1.988, 6.192, 23.299], [5.765, 9.692, 21.914], [1.986, 2.694, 23.307], [8.526, 4.444, 23.676], [3.358, 6.62, 18.437], [0.834, 0.942, 23.731], [1.96, 1.424, 19.465], [3.565, 5.669, 14.581], [2.946, 9.421, 18.583], [4.045, 0.242, 13.43], [8.525, 0.942, 23.677], [4.623, 4.445, 20.055], [4.447, 2.637, 17.644], [6.454, 2.694, 13.996], [6.083, 0.943, 23.728], [1.523, 7.883, 16.174], [3.276, 0.945, 23.676], [0.837, 4.446, 23.734], [9.903, 7.945, 22.2], [1.332, 9.847, 19.673], [8.696, 9.841, 19.401], [9.902, 4.442, 22.208], [9.236, 8.736, 15.363], [8.493, 6.195, 21.716], [8.53, 7.946, 23.669], [3.245, 6.19, 21.716], [1.987, 9.697, 23.297], [3.243, 2.697, 21.722], [4.65, 4.439, 22.207], [7.19, 5.811, 18.693], [5.767, 6.188, 21.917], [0.814, 5.993, 16.605], [8.0, 0.906, 17.928], [0.55, 6.331, 18.615], [0.651, 9.264, 11.469], [2.576, 6.763, 13.31], [9.101, 6.098, 19.183], [2.061, 10.48, 15.794], [1.021, 0.864, 11.687], [3.974, 4.259, 16.009], [9.17, 1.516, 15.667], [9.648, 4.816, 13.757], [0.168, 3.034, 13.663], [6.806, 9.496, 19.061], [6.712, 10.084, 11.834], [2.387, 1.692, 13.509], [0.492, 9.442, 15.051], [6.125, 1.312, 15.337], [8.381, 1.295, 12.939], [9.494, 5.936, 12.166], [5.225, 6.061, 19.026], [10.078, 2.695, 17.808], [4.928, 10.141, 17.301], [3.851, 8.462, 14.766], [9.174, 7.934, 19.989], [6.27, 9.269, 14.29], [1.55, 8.023, 20.409], [1.176, 8.596, 13.312]]}, "run_times": ["melt and quench of 2 cells with the learned potential PET-MAD, 64 runs (168 atoms): 2,030 to 7,468 s each on 4 vCPUs (AMD EPYC, Intel Xeon).", "r²SCAN relaxation, 128 runs (168 atoms): 374 to 7,427 s each on 16 vCPUs (AMD EPYC, Intel Xeon).", "HSE06 single point, 3 runs (168 atoms): 549 to 1,929 s each on 16 vCPUs (AMD EPYC, Intel Xeon)."]}